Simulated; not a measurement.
{"formula": "TaAu3Po4", "space_group": "P-43m", "property": "electric field gradients and quadrupole couplings", "method": {"name": "r²SCAN+rVV10", "program": "dft", "known_error": "These runs use's own PAW data, which differ from the ground state's."}, "notes": ["The gradients are for atoms at rest. Vzz is the tensor's principal value of largest size. A coupling is the size of eQVzz/h, for the isotope's tabulated quadrupole moment Q (Stone, IAEA, INDC(NDS)-0833, 2021).", "Spin–orbit coupling is left out, which can move the gradients at and beside Ta, Au and Po. In our tests it moved some heavy elements' by next to nothing, and Bi's in Bi₂Se₃ by over half.", "We haven't compared a gradient at Po with measurement, so the known error doesn't cover it.", "The remaining notes are on the crystal's structure and ground state.", "Nearly all the compounds of Po from which the hull is built are copies of like elements' compounds, so a missing competing phase is likelier than usual.", "The ground state's two gaps alone don't show whether spin–orbit coupling has inverted the bands.", "Without spin–orbit coupling, the gap in r²SCAN+rVV10 of a compound of Pb, Bi or Po can be far wider than the real one, as it is in PbTe and Bi₂Te₃.", "With spin–orbit coupling a gap in r²SCAN+rVV10 is usually too narrow, unless the bands are inverted, so it needn't be nearer the real one than the gap without."], "structure": {"cell": {"a": 6.311}, "sites": [["Ta", "1a", 0, 0, 0], ["Au", "3d", 0.5, 0, 0], ["Po", "4e", 0.2598, 0.2598, 0.2598]], "relaxed_in": "r²SCAN+rVV10", "starting_structure": "a guess, made by putting other elements into another crystal's structure, with its cell estimated from like compounds, by learned potentials and a fit to DFT's volumes"}, "values": {"sites": {"Ta": {"Vzz_1e21_V_per_m2": 0.0}, "Au": {"Vzz_1e21_V_per_m2": -12.7, "asymmetry": 0.0, "Vzz_axis": "along ⟨100⟩", "isotope": "197Au", "quadrupole_coupling_size_MHz": 167, "highest_NQR_line_MHz": 83.7}, "Po": {"Vzz_1e21_V_per_m2": -24.3, "asymmetry": 0.0}}}, "ground_state": {"method": "r²SCAN+rVV10", "program": "dft", "energy_above_hull_meV_per_atom": 64, "magnetic_order": "none"}, "notes_on_the_results": {"notes": ["Among the atoms of Au, Vzz lies along 3 different directions.", "By Löwdin's projections in the DFT code, Au's d orbitals hold 9.72 electrons, and dxy + dx²−y² − (dxz + dyz)/2 − dz² is +0.02, with z along the axis of Vzz. These counts move charge from anions to cations, so they compare only between sites with like neighbours, and to about 0.03 electron. A positive imbalance makes Vzz more positive, but uneven p orbitals, which aren't counted, often outweigh it.", "The gradient at Au is less sure than the known error says. Those of linear gold(I) were 11 to 38% too small, and those of square-planar gold(III) up to 1.9 mm/s off, most of all where the measured one is near zero."]}, "run_times": {"this_property": ["r²SCAN+rVV10 single point with electric field gradients (8 atoms, 256 k-points): 27 s on 4 vCPUs (Intel Xeon).", "r²SCAN+rVV10 single point (8 atoms, 256 k-points): 46 s on 4 vCPUs (Intel Xeon).", "Together these used 4.9 vCPU-minutes."]}}